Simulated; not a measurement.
{"formula": "Y3Al2Si2", "space_group": "Immm", "property": "magnetic moments under pressure", "method": {"name": "r²SCAN, from cells of slightly less and more volume with the shape and atoms relaxed, at 0 K", "program": "dft", "known_error": "In our tests of r²SCAN on three strongly magnetic metals, the net moment's fall with pressure was within 12% of the measured one in two of them, but three times too small in YFe₂, and in 29 crystals whose d ln m/d ln V was 1 or more, another meta-GGA found no magnetic order in half, and typically differed by a factor of two in the rest."}, "caution": "The crystal's structure or ground state is in some doubt; see the notes after the results.", "structure": {"cell": {"a": 3.979, "b": 4.241, "c": 18.361}, "sites": [["Y", "2a", 0, 0, 0], ["Y", "4j", 0.5, 0, 0.1879], ["Al", "4i", 0, 0, 0.432], ["Si", "4j", 0.5, 0, 0.3523]], "relaxed_in": "r²SCAN", "starting_structure": "a guess, made by putting other elements into a structure that a learned potential had relaxed, and scaling its cell"}, "values": {"log_moment_slope_with_log_volume": -2.5, "hydrostatic_bulk_modulus_GPa": 80.9}, "ground_state": {"method": "r²SCAN", "program": "dft", "energy_above_hull_meV_per_atom": 34, "magnetic_order": "ferromagnetic", "kind_of_order_is_decided_in_this_method": false}, "notes_on_the_results": {"notes": ["With 2% less and more volume (steps of 0.02 in ln V), and the shape and atoms relaxed, in the same magnetic order, the pressure changes by +1.68 and −1.56 GPa, which is a bulk modulus of 80.9 GPa. Each 1% of volume changes a by 0.23%, b by 0.49% and c by 0.29%.", "The integral of the spin density's size, which is 0.10 μB per atom, changes by +4.99% when squeezed and by −5.00% when stretched, so d ln m/d ln V is −2.50. The net moment changes by +0.032 and −0.032 μB per formula unit.", "The remaining notes are on the crystal's structure and ground state.", "The magnetic order is undecided, since a rougher run with opposed spins, which are slight within the atomic spheres, ended near or below parallel spins and wasn't followed up. DFT often gives a metal weak moments that the real one lacks, so this one's may not be real."]}, "run_times": {"this_property": ["r²SCAN relaxation in a fixed cell, 6 runs (7 atoms, 640 k-points, spin-polarised): from 18 s (3 steps) to 27 s (4 steps) on 16 vCPUs, summing to 2.3 min."]}}